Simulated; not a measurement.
{"formula": "Ba6AsPo2I3", "space_group": "C2/m", "property": "electric field gradients and quadrupole couplings", "method": {"name": "r²SCAN+rVV10", "program": "dft", "known_error": "In our tests on 74 crystals, 83 quadrupole couplings of various elements lay typically 10% from the measured ones, and within 25% four times in five, though small ones can be far off."}, "notes": ["The gradients are for atoms at rest. Vzz is the tensor's principal value of largest size. A coupling is the size of eQVzz/h, for the isotope's tabulated quadrupole moment Q (Stone, IAEA, INDC(NDS)-0833, 2021). A site's number counts its element's sites in the structure's order.", "Spin–orbit coupling is left out, which can move the gradients at and beside Po and I. In our tests it moved some heavy elements' by next to nothing, and Bi's in Bi₂Se₃ by over half.", "We haven't compared a gradient at Po with measurement, so the known error doesn't cover it.", "The remaining notes are on the crystal's structure and ground state.", "Nearly all the compounds of Po from which the hull is built are copies of like elements' compounds, so a missing competing phase is likelier than usual."], "caution": "Some of these results are doubtful; see the notes after them.", "structure": {"cell": {"a": 8.609, "b": 14.875, "c": 8.498, "beta": 109.66}, "sites": [["Ba", "4i", 0.2337, 0, 0.7679], ["Ba", "8j", 0.2314, 0.1562, 0.2271], ["As", "2a", 0, 0, 0], ["Po", "4g", 0, 0.3345, 0], ["I", "2d", 0, 0.5, 0.5], ["I", "4h", 0, 0.1743, 0.5]], "relaxed_in": "r²SCAN+rVV10", "starting_structure": "a guess, made by putting other elements into another crystal's structure, with its cell estimated from like compounds, by learned potentials and a fit to DFT's volumes"}, "values": {"sites": {"Ba1": {"Vzz_1e21_V_per_m2": -3.13, "asymmetry": 0.53, "isotope": "137Ba", "quadrupole_coupling_size_MHz": 17.9, "highest_NQR_line_MHz": 9.34}, "Ba2": {"Vzz_1e21_V_per_m2": -3.19, "asymmetry": 0.46, "isotope": "137Ba", "quadrupole_coupling_size_MHz": 18.2, "highest_NQR_line_MHz": 9.42}, "As": {"Vzz_1e21_V_per_m2": 1.86, "asymmetry": 0.2, "isotope": "75As", "quadrupole_coupling_size_MHz": 14.0, "highest_NQR_line_MHz": 7.03}, "Po": {"Vzz_1e21_V_per_m2": 6.0, "asymmetry": 0.04}, "I1": {"Vzz_1e21_V_per_m2": 3.36, "asymmetry": 0.62, "Vzz_axis": "along a", "isotope": "127I", "quadrupole_coupling_size_MHz": 55.9, "highest_NQR_line_MHz": 15.7}, "I2": {"Vzz_1e21_V_per_m2": -2.59, "asymmetry": 0.77, "Vzz_axis": "at 46° to its shortest bond (to Ba)", "isotope": "127I", "quadrupole_coupling_size_MHz": 43.2, "highest_NQR_line_MHz": 11.9}}}, "ground_state": {"method": "r²SCAN+rVV10", "program": "dft", "energy_above_hull_meV_per_atom": 2, "magnetic_order": "none"}, "notes_on_the_results": {"notes": ["At I1, a coarser mesh of k-points changes the gradient by 6%.", "At I2, a coarser mesh of k-points changes the gradient by 6%.", "By Löwdin's projections, I1's p orbital along the axis of Vzz holds 1.76 electrons, and the two across it 1.76 each on average; I2's p orbital along the axis of Vzz holds 1.76 electrons, and the two across it 1.76 each on average. These counts move charge from anions to cations, so they compare only between sites with like neighbours, and to about 0.03 electron. In our tests an imbalance of under 0.2 electron followed the gradient poorly.", "At Ba1, Ba2, As and Po, a coarser mesh of k-points may change the gradient by up to a quarter, or by 0.04 × 10²¹ V/m² where it is small."]}, "run_times": {"this_property": ["r²SCAN+rVV10 single point with electric field gradients, 2 runs (12 atoms): 41 s (192 k-points) and 67 s (448 k-points) on 16 vCPUs (Intel Xeon).", "r²SCAN+rVV10 single point (12 atoms, 192 k-points): 64 s on 16 vCPUs (Intel Xeon).", "Together these used 46 vCPU-minutes."]}}